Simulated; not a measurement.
{"formula": "Y2OI3", "space_group": "C2/m", "property": "effective masses", "method": {"name": "r²SCAN+rVV10 without spin–orbit coupling or phonons, as the bare bands' conductivity masses, averaged over each edge's carriers at 300 K", "program": "The DFT code and BoltzTraP2 26.3.1", "known_error": "We have no test on bands as narrow as its holes', whose masses depend strongly on the functional, and whose real carriers often hop as small polarons, while in our tests the electrons' masses of 12 semiconductors were 8% off HSE06's."}, "notes": ["A carrier's mass is the harmonic mean over directions.", "The distance to the next band is the least at one k-point, among the states within 0.1 eV of the edge.", "Values are capped at 50 mₑ. A heavier mass is only rough, and the interpolation's noise can make it far too light.", "Coordinates of k are in the reciprocal axes of the conventional cell."], "caution": "The crystal's structure or ground state is in some doubt; see the notes after the results.", "values": {"electron_mass_mₑ": 1.2, "electron_masses_by_direction_mₑ": {"along b": 0.93, "at 2° from [10−1]": 0.95, "at 22° from the normal to the ab plane": 2.4}, "electron_density_of_states_mass_mₑ": 1.1, "effective_density_of_conduction_states_at_300_K_per_cm3": 2.9e+19, "conduction_bottom_at": "zone-boundary point k = (0, 0, 0.5)", "distance_to_the_next_conduction_band_eV": 1.1, "hole_mass_mₑ": 6.2, "hole_masses_by_direction_mₑ": {"along b": 2.3, "at 2° from c": 22, "at 2° from the normal to the bc plane": "over 50"}, "hole_density_of_states_mass_mₑ": 7.5, "effective_density_of_valence_states_at_300_K_per_cm3": 5.2e+20, "valence_top_at": "zone-boundary point k = (0.5, 0.5, 0)", "distance_to_the_next_valence_band_eV": 2.27}, "structure": {"cell": {"a": 18.897, "b": 4.033, "c": 10.915, "beta": 110.52}, "sites": [["Y", "4i", 0.0768, 0, 0.4668], ["Y", "4i", 0.4229, 0, 0.2556], ["O", "4i", 0.0466, 0, 0.6462], ["I", "4i", 0.1447, 0, 0.9682], ["I", "4i", 0.295, 0, 0.3677], ["I", "4i", 0.4175, 0, 0.7532]], "relaxed_in": "r²SCAN+rVV10", "starting_structure": "a calculated one from the Alexandria database"}, "ground_state": {"method": "r²SCAN+rVV10", "program": "dft", "energy_above_hull_meV_per_atom": 42, "magnetic_order": "none"}, "notes_on_the_results": {"notes": ["Holes, whose edge lies at the zone-boundary point k = (0.5, 0.5, 0): 2.31 mₑ along b, 22.5 at 2° from c and 230 at 2° from the normal to the bc plane, with a harmonic mean of 6.23. Their density-of-states mass, with all bands and valleys, is 7.50 mₑ. At the edge's own wavevector, the next band lies 2.54 eV lower. Among the states within 0.1 eV of the edge, that vertical distance falls to about 2.27 eV.", "The remaining notes are on the crystal's structure and ground state.", "At its size, the gap in r²SCAN+rVV10 is typically 20 to 40% too narrow, by our tests, and can be under half the real one."]}, "run_times": {"this_property": ["r²SCAN+rVV10 single point with band energies, 5 runs (12 atoms, 60 k-points): from 6 s (bands at 43 k-points) to 27 s (bands at 237 k-points) on 16 vCPUs, summing to 84 s.", "BoltzTraP2, band interpolation and Boltzmann transport (12 atoms, 2 bands, 349 irreducible k-points): 3 s on 4 vCPUs (Intel Xeon).", "Together these used 23 vCPU-minutes."]}}